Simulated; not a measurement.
{"material": "3 layers of BN, stacked as Ab Bc Ab, in a vertical field", "series": ["3 layers of BN, stacked as Ab Bc Ab: the vertical field changes"], "method": "Plane-wave PAW DFT in VASP, for free-standing layers, in r²SCAN+rVV10, rev-vdW-DF2 and LDA at 550 eV and 15×15 k-points. Each method's structures were relaxed with no field or carriers, and their atoms are held, so only the electrons respond. A uniform field is applied across the layers, with a dipole correction. The stated field is the one in the vacuum, which is D/ε₀, and is positive upward. HSE06 gives single points on the r²SCAN+rVV10 structures, at 450 eV and 12×12 k-points. Levels are generalised Kohn–Sham ones, on the mesh and the lines of symmetry, or for HSE06 on its mesh and at the main method's edges and valleys. There is no spin or spin–orbit coupling. Each layer's type of structure is assumed, and it may never have been made in that form. The FFT grids are set by hand, so that compared runs share them, and VASP warns wherever one is under its accurate size.", "definitions": "A stacking's letters are its planes' sites from the bottom, with capitals for the anions and a space between layers. The potential's step is the electrostatic potential in the vacuum above less that below, and so is positive where the dipole points up. Here the applied field's own drop is taken out, so the step has the layers' own dipole and the induced one. The screened thickness is the step's slope against the field, which for a uniform slab is its thickness times 1 − 1/ε. A gap is null where it wasn't calculated, or where the vacuum's own levels come near the conduction edge. Each list runs over the stated points.", "known_errors": ["The response to a field wasn't checked against measurements. With no field, r²SCAN+rVV10's steps are 10% off measured ones in bilayers and 20% in thicker stacks, for BN and dichalcogenides. It puts MoS₂'s above those of WS₂, MoSe₂ and WSe₂, where the one study of all four puts it lowest.", "With the atoms held, the lattice's own response is missing.", "Band edges and gaps weren't checked against measurements. These methods' gaps, HSE06's included, are usually under a free layer's quasiparticle gap."], "fields_V_per_nm": [-2, -1, -0.4, 0, 0.4, 1, 2], "stack": {"potential's_step_mV": {"r²SCAN+rVV10": [-1234.8, -617.4, -247.0, 0.0, 247.0, 617.5, 1234.8], "rev-vdW-DF2": [-1256.8, -628.5, -251.4, 0.0, 251.4, 628.5, 1256.8], "LDA": [-1249.6, -624.9, -250.0, 0.0, 250.0, 624.9, 1249.7], "HSE06": [-1210.4, null, null, 0.0, null, null, 1210.4]}, "screened_thickness_A": {"r²SCAN+rVV10": 6.17, "rev-vdW-DF2": 6.28, "LDA": 6.25, "HSE06": 6.05}, "gap_eV": {"r²SCAN+rVV10": [null, 4.848, 4.933, 4.978, 4.933, 4.848, null], "rev-vdW-DF2": [null, 4.22, 4.302, 4.345, 4.302, 4.22, null], "LDA": [3.961, 4.109, 4.187, 4.226, 4.187, 4.109, 3.961], "HSE06": [null, null, null, 5.712, null, null, null]}}, "r²SCAN+rVV10_structure_of_the_stack": {"cell_A": [[2.1632, -1.2489, 0.0], [2.1632, 1.2489, 0.0], [0.0, 0.0, 21.0]], "fractional_positions": {"N": "0.0000 0.0000 0.3438; 0.3333 0.3333 0.5000; 0.0000 0.0000 0.6562", "B": "0.3333 0.3333 0.3439; 0.6667 0.6667 0.5000; 0.3333 0.3333 0.6561"}}, "run_times": ["r²SCAN+rVV10 relaxation in VASP, 3 runs (2 to 6 atoms): 38 to 418 s each on 8 vCPUs (AMD EPYC).", "r²SCAN+rVV10 single point and bands in a field in VASP, 6 runs (6 atoms): 84 to 116 s each on 16 vCPUs (AMD EPYC, Intel Xeon).", "r²SCAN+rVV10 single point and bands in VASP (6 atoms): 125 s on 16 vCPUs (Intel Xeon).", "rev-vdW-DF2 relaxation in VASP, 2 runs (2 to 6 atoms): 56 to 306 s each on 8 vCPUs (AMD EPYC).", "rev-vdW-DF2 single point and bands in a field in VASP, 6 runs (6 atoms): 45 to 108 s each on 16 vCPUs (AMD EPYC, Intel Xeon).", "rev-vdW-DF2 single point and bands in VASP (6 atoms): 62 s on 16 vCPUs (AMD EPYC).", "LDA relaxation in VASP, 2 runs (2 to 6 atoms): 17 to 188 s each on 8 vCPUs (AMD EPYC).", "LDA single point and bands in a field in VASP, 6 runs (6 atoms): 19 to 91 s each on 16 vCPUs (AMD EPYC, Intel Xeon).", "LDA single point and bands in VASP (6 atoms): 29 s on 16 vCPUs (Intel Xeon).", "HSE06-D3(BJ) single point in VASP, 3 runs (6 atoms): 99 to 213 s each on 32 vCPUs (AMD EPYC, Intel Xeon)."]}